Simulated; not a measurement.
{"formula": "MgCoSiO4", "space_group": "Pnma", "property": "refractive index and optical absorption", "method": {"name": "r²SCAN+U by independent particles, moved to HSE06's gap, without excitons, local fields, phonons or spin–orbit coupling", "program": "dft", "known_error": "We have no test on magnets, and in our tests on 54 other crystals with direct gaps over 1.2 eV, it missed the refractive index measured below the gap by 3% on average."}, "notes": ["In a magnet one shift for all transitions is crude, and those within an ion's own shell, which colour many such crystals, are missing.", "The onsets share the error of HSE06's gap. In our tests on 44 magnetic insulators of 3d metals, HSE06 missed the measured gap, mostly an edge of absorption, by 0.7 eV on average, and was usually too wide.", "The remaining notes are on the crystal's structure and ground state.", "In our tests on oxides, the gap in r²SCAN with a U missed measured ones by 0.5 eV on average, and was about as often too wide as too narrow.", "r²SCAN+U can choose the wrong magnetic order, or give one to a crystal that really has none."], "structure": {"cell": {"a": 10.2, "b": 6.02, "c": 4.775}, "sites": [["Mg", "4a", 0, 0, 0], ["Co", "4c", 0.2207, 0.25, 0.4885], ["Si", "4c", 0.4054, 0.25, 0.9262], ["O", "4c", 0.0517, 0.25, 0.7264], ["O", "4c", 0.4118, 0.25, 0.2637], ["O", "8d", 0.1631, 0.5334, 0.2769]], "relaxed_in": "r²SCAN+U (U = 2.3 eV on Co)", "starting_structure": "a calculated one from the Materials Project"}, "values": {"refractive_index_at_long_wavelengths": 1.72, "electronic_permittivity": 2.97, "refractive_index_at_589_nm": 1.74, "refractive_index_at_589_nm_by_polarisation": {"along a": 1.73, "along b": 1.75, "along c": 1.74}, "birefringence_at_long_wavelengths": 0.014, "birefringence_at_589_nm": 0.016, "abbe_number": 56, "onset_of_direct_absorption_at_1_per_μm_eV": 5.18, "onset_above_band_gap_eV": 0.65, "onset_of_direct_absorption_at_10_per_μm_eV": 6.27, "direct_absorption_at_589_nm_per_μm": 0, "efficiency_of_an_ideal_solar_cell_0.5_μm_thick_by_direct_absorption_percent": 0.0}, "ground_state": {"method": "r²SCAN+U", "program": "dft", "energy_above_hull_meV_per_atom": 13, "magnetic_order": "antiferromagnetic"}, "notes_on_the_results": {"notes": ["Every transition is moved up by 1.15 eV, which makes the least direct gap 4.53 eV, as in HSE06. That is also its band gap.", "The transition across r²SCAN+U's least direct gap, at Γ, is forbidden or nearly so: its Kane energy 2|p|²/m is under 0.01 eV. The first transition at that point whose mean Kane energy is 1 eV or more lies 2.37 eV higher.", "Direct absorption that is under 1 per μm, but can still matter in a thick piece, begins at the least direct gap of 4.53 eV.", "Some polarisation reaches 1 per μm at 4.73 eV, and at 5.20 eV all of them do, a spread of 0.47 eV. By axis, it is first reached at 5.20 eV along a, 4.73 eV along b and 5.20 eV along c. In between, the strongest absorption falls back to 0.01 per μm, at 5.10 eV.", "Up to 12 eV, the mean ε₂, smoothed by 0.1 eV, has peaks of 0.48 at 5.6 eV and 1.8 at 8.5 eV."]}, "run_times": {"this_property": ["HSE06 single point with band energies (28 atoms, 16 k-points, bands at 4 k-points, spin-polarised): 99 s on 16 vCPUs (AMD EPYC).", "r²SCAN+U single point with independent-particle optics (28 atoms, 120 k-points, 30-point k-mesh for the optics, 200 bands, k·p interpolation between the k-points, spin-polarised): 83 s on 16 vCPUs (AMD EPYC).", "r²SCAN+U single point with independent-particle optics (28 atoms, 120 k-points, 1 k-point for the optics, 61 empty bands, spin-polarised): 97 s on 16 vCPUs (AMD EPYC).", "Together these used 74 vCPU-minutes."]}}